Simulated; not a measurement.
{"formula": "PtOF2", "space_group": "Pca2_1", "property": "point defect", "of": {"defect": "O on F's site", "site": ["F", "4a", 0.1644, 0.7339, 0.1675]}, "method": {"name": "HSE06 supercell at one k-point, with the atoms held where r²SCAN+rVV10 left them after a search in PBEsol, and corrected for its size", "program": "VASP 6.6.1, with our DFT code for the band gap and the permittivities, our DFT code for the search for higher spins, and pydefect 0.10.1 for the correction"}, "notes": ["Only the nearest neighbours are listed, so longer bonds may be left out.", "In such a compound of Pt, HSE06's gap may be too wide as well as too narrow, and the levels' depths err with it.", "The remaining notes are on the crystal's structure and ground state.", "With spin–orbit coupling a gap in r²SCAN+rVV10 is usually too narrow, so it needn't be nearer the real one than the gap without."], "caution": "Some of these results are doubtful; see the notes after them.", "structure": {"cell": {"a": 4.895, "b": 7.478, "c": 4.938}, "sites": [["Pt", "4a", 0.007, 0.1625, 0], ["O", "4a", 0.1461, 0.0721, 0.3508], ["F", "4a", 0.1541, 0.3816, 0.1218], ["F", "4a", 0.1644, 0.7339, 0.1675]], "relaxed_in": "r²SCAN+rVV10", "starting_structure": "a calculated one from the Open Quantum Materials Database"}, "values": {"host_band_gap_eV": 2.42, "stable_charges": null, "transition_levels": [{"charges": "0/-1", "above_valence_band_eV": 1.82, "below_conduction_band_eV": 0.59}]}, "ground_state": {"method": "r²SCAN+rVV10", "program": "our DFT code", "energy_above_hull_meV_per_atom": 40, "magnetic_order": "none"}, "notes_on_the_results": {"notes": ["Charges from +1 to −1 were calculated, in a supercell of 64 atoms whose images lie 9.8 Å apart. There, at one mean-value k-point, away from Γ, VASP relaxed ten defect structures with PBEsol, and then, with r²SCAN+rVV10, the best at each charge that the defect held. A relaxation stops, often at its first step in the second functional, once it is predicted to gain under 4 meV more in the first or 8 meV in the second, and that gain is counted. One that runs out of steps may have up to 50 meV left. The size correction (after Kumagai and Oba) uses a static permittivity of 4.4 to 8.6 by axis. Of two sites it is on the one that is lowest at a charge of −1, by 1.72 eV in PBEsol. Its other charges were started only there, and on another site its levels may differ.", "VASP then ran HSE06 on three of the defect's structures and on the perfect cell, with the atoms held. Those are the states that were stable in r²SCAN or might become so, and the hybrid hasn't tested any other charge. The valence-band top is the perfect cell's highest level, moved by r²SCAN's step from its k-point to the true top, and the gap of 2.4 eV is HSE06's by our DFT code. These values leave out spin–orbit coupling, which narrows the ground state's gap by 0.18 eV.", "The level (0/−1) lies 1.82 eV above the valence-band top and 0.59 eV below the conduction-band bottom. It isn't known whether the defect can turn positive.", "Counting from the valence-band top, the study from r²SCAN+rVV10's energies, in the same gap, has (+1/0) at 0.75 eV; (0/−1) at 1.93 eV. Not all of that study's levels are settled. That study's figures are by VASP.", "At a charge of −1, it has 2 Pt at 1.94 Å, where F had 2 Pt at 2.01 Å. At a charge of 0, with one unpaired electron and 67% of the atoms' spin on one O, it has 2 Pt at 1.93 Å, where F had 2 Pt at 2.01 Å.", "Where a closed shell's last filled and first empty orbitals lay close in energy and were at least partly localised, our DFT code relaxed it in r²SCAN+rVV10 both without spin and as a triplet. For the charge of +1, where they lay 0.10 eV apart, the triplet puts a hole into the valence band, and so isn't counted as a state of the defect; its total energy is 0.05 eV lower than the closed shell's. With the true, wider gap the defect might hold such a triplet, so the spin at +1 is unsure in r²SCAN+rVV10. For the charge of −1, where they lay 0.35 eV apart, the triplet puts an electron into the conduction band, and so isn't counted as a state of the defect; its total energy is 0.43 eV higher than the closed shell's. Our DFT code then ran HSE06 on both spins, each held at its own structure in r²SCAN+rVV10. In HSE06 the triplet at +1 puts a carrier into a band. At the closed shell's structure instead, the triplet puts a carrier into a band. In HSE06 the triplet at −1 puts a carrier into a band. At the closed shell's structure instead, the triplet puts a carrier into a band. No state with opposed spins and no net moment was sought.", "At a charge of 0, HSE06 leaves a force of 0.8 eV/Å, net of any in the perfect cell, on an atom, so that state might gain up to some tenths of an eV by relaxing.", "This method has missed carriers that trap themselves on low-spin Co in its oxides, so it may miss one on Pt here, and a level near a band edge may in truth be deeper. Not every starting structure settled in the search for a distortion that traps a hole at a charge of −1, so a lower state at a charge of 0 may have been missed.", "With two or more holes, this defect may have a lower structure than the search found, since the atoms around it can then bond or move in more ways than were tried. So the values that this is likeliest to change aren't given, and the others are for the structures that were found.", "The remaining notes are on the crystal's structure and ground state.", "In our tests on compounds of Rh, Ir, Pd, Pt or Au with oxygen or a halogen, so narrow a gap in r²SCAN+rVV10 was typically 45 to 65% narrower than HSE06's, which may itself be too wide."], "on_the_method": {"known_error": "This sort of defect wasn't checked systematically, but donors' levels deeper than 0.1 eV were 0.3 eV from measured ones on average, and anion vacancies' 0.5 eV."}}, "run_times": {"this_property": ["Our DFT code, r²SCAN single point, 2 runs (16 atoms): 10 s (75 k-points) and 19 s (216 k-points) on 4 vCPUs (AMD EPYC).", "Our DFT code, r²SCAN single point with band energies (16 atoms, 75 k-points, bands at 95 k-points): 14 s on 16 vCPUs (AMD EPYC).", "Our DFT code, r²SCAN single point with band energies (16 atoms, 75 k-points, bands at 28 k-points): 15 s on 4 vCPUs (AMD EPYC).", "Our DFT code, HSE06 single point with band energies (16 atoms, 96 k-points, bands at 1 k-point): 93 s on 16 vCPUs (AMD EPYC).", "Our DFT code, r²SCAN single point with band energies (16 atoms, 96 k-points, bands at 4 k-points): 16 s on 4 vCPUs (AMD EPYC).", "Our DFT code, r²SCAN DFPT Γ-point phonons, permittivity and Born charges with their ground state (16 atoms, 150 k-points, further k-points of its own for the field's response): 90 s on 16 vCPUs (AMD EPYC).", "pydefect, finite-size charge corrections, 24 runs: 2 to 5 s each on 4 vCPUs, summing to 70 s.", "Our DFT code, r²SCAN+rVV10 relaxation of a supercell's atoms, to compare its spins, 4 runs (64 atoms, 1 k-point): from 90 s (5 steps) to 11 min (spin-polarised, 5 steps) on 4 vCPUs (Intel Xeon), summing to 27 min.", "Our DFT code, HSE06 single point of a supercell, to compare its spins, 6 runs (64 atoms, 1 k-point): from 95 s to 12 min (spin-polarised) on 4 vCPUs (Intel Xeon), summing to 44 min.", "Its runs, timed or not, include those on the perfect crystal, and the semilocal search for the defect's structures."]}}